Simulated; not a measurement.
{"formula": "Na2Pb(SeO4)2", "space_group": "R-3m", "property": "band gap", "method": {"name": "HSE06, without phonons or spin–orbit coupling, but for the values that name the coupling", "program": "dft", "known_error": "In our tests on 56 compounds of Tl, Pb or Bi, HSE06 without spin–orbit coupling missed the measured gap by 0.5 eV on average, and was usually too wide."}, "notes": ["HSE06's band edges were sought on its k-mesh, at points where the ground state's bands lie at or near their edges, and where its own levels pointed to a narrower gap. So a place that symmetry doesn't fix is usually taken from those bands, and is only rough.", "The change that spin–orbit coupling makes to the gap is from HSE06 made self-consistent with it.", "In our tests on 16 gaps under 4 eV, HSE06 with the coupling was 0.2 eV narrower than measured on average, and it can be 1 eV narrower in an ionic crystal.", "Coordinates of k are in the reciprocal axes of the conventional cell."], "values": {"band_gap_eV": 5.01, "gap_type": "indirect", "valence_top_at": "near k = (0.17, 0.42, 1)", "conduction_bottom_at": "zone-boundary point k = (0, 0, 1.5)", "least_direct_gap_eV": 5.67, "least_direct_gap_at": "zone-boundary point k = (0.5, 0, 0.5)", "band_gap_with_spin_orbit_eV": 4.74, "least_direct_gap_with_spin_orbit_eV": 5.32}, "structure": {"cell": {"a": 5.579, "c": 19.762}, "sites": [["Na", "6c", 0, 0, 0.1986], ["Pb", "3a", 0, 0, 0], ["Se", "6c", 0, 0, 0.4054], ["O", "6c", 0, 0, 0.3223], ["O", "18h", 0.1609, 0.8391, 0.5667]], "relaxed_in": "r²SCAN", "starting_structure": "a calculated one, made by putting other elements into a structure from the Materials Project or the Crystallography Open Database and relaxing it with the learned potential PET-OMat"}, "ground_state": {"method": "r²SCAN", "program": "dft", "energy_above_hull_meV_per_atom": 22, "band_gap_eV": 4.04, "band_gap_with_spin_orbit_eV": 3.82, "magnetic_order": "none"}, "run_times": {"this_property": ["HSE06 single point with band energies, 2 runs (13 atoms, bands at 3 k-points): 12 s (25 k-points) and 30 s (36 k-points) on 16 vCPUs (Intel Xeon).", "HSE06+SOC single point with band energies (13 atoms, 25 k-points, bands at 3 k-points): 2.4 min on 16 vCPUs (Intel Xeon).", "Together these used 50 vCPU-minutes."]}}